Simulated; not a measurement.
{"formula": "BaLa7Mg5Nb3O24", "space_group": "P1", "property": "refractive index and optical absorption", "method": {"name": "r²SCAN by independent particles, moved to HSE06's gap, without excitons, local fields, phonons or spin–orbit coupling", "program": "dft", "known_error": "In our tests on 54 crystals with direct gaps over 1.2 eV, it missed the refractive index measured below the gap by 3% on average, while Abbe numbers were about a quarter too high, and absorption near the edge was often only half the measured."}, "notes": ["r²SCAN misplaces the f levels of La, so the transitions from or to them are unreliable.", "But for a few atoms, the crystal's cell is nearly 4 copies of a smaller one. The smaller cell's bands and phonon branches are folded into this one's zone, so a gap may be direct, or a state or mode lie at Γ, only by that folding.", "The onsets share the error of HSE06's gap. In our tests on 35 oxides of early transition metals to which it gave over 4 eV, HSE06's gap was always wider than the measured one, mostly an edge of absorption, by 1.0 eV on average.", "Coordinates of k are in the reciprocal axes of the conventional cell.", "The remaining notes are on the crystal's structure and ground state.", "In a wide-gap oxide of Ti, V, Nb, Ta, Mo or W, the gap in r²SCAN is typically 0 to 15% below the measured edge of absorption, by our tests."], "structure": {"cell": {"a": 5.646, "b": 9.766, "c": 9.802, "alpha": 80.53, "beta": 90.28, "gamma": 73.21}, "sites": [["Ba", "1a", 0.0025, -0.0006, -0.0027], ["La", "1a", 0.1539, 0.7332, 0.3842], ["La", "1a", 0.2388, 0.5088, 0.7357], ["La", "1a", 0.3831, 0.2548, 0.1098], ["La", "1a", 0.5087, 0.9807, 0.5026], ["La", "1a", 0.6344, 0.7404, 0.8472], ["La", "1a", 0.7544, 0.5111, 0.2588], ["La", "1a", 0.8674, 0.2749, 0.6103], ["Mg", "1a", 0.0638, 0.88, 0.6801], ["Mg", "1a", 0.3224, 0.3717, 0.4314], ["Mg", "1a", 0.5661, 0.8738, 0.184], ["Mg", "1a", 0.6928, 0.6265, 0.5548], ["Mg", "1a", 0.8145, 0.378, 0.9304], ["Nb", "1a", 0.1929, 0.6258, 0.0575], ["Nb", "1a", 0.4378, 0.1241, 0.804], ["Nb", "1a", 0.9441, 0.1268, 0.3094], ["O", "1a", 0.0257, 0.039, 0.506], ["O", "1a", 0.088, 0.7262, 0.8639], ["O", "1a", 0.1754, 0.248, 0.3195], ["O", "1a", 0.1652, 0.2731, 0.8732], ["O", "1a", 0.2321, 1.0025, 0.7757], ["O", "1a", 0.2196, -0.0212, 0.2523], ["O", "1a", 0.3526, 0.2205, 0.6086], ["O", "1a", 0.309, 0.5171, 0.2475], ["O", "1a", 0.4085, 0.7763, 0.6286], ["O", "1a", 0.4277, 0.7397, 0.0703], ["O", "1a", 0.4562, 0.4798, 0.9757], ["O", "1a", 0.4592, 0.4993, 0.5378], ["O", "1a", 0.5114, 0.0314, 0.0046], ["O", "1a", 0.5819, 0.7273, 0.3562], ["O", "1a", 0.6568, 0.2514, 0.8225], ["O", "1a", 0.6799, 0.2789, 0.3823], ["O", "1a", 0.7169, 0.9762, 0.7409], ["O", "1a", 0.7119, 1.0118, 0.2866], ["O", "1a", 0.8343, 0.2365, 0.1179], ["O", "1a", 0.7992, 0.5249, 0.7561], ["O", "1a", 0.9156, 0.7586, 0.5751], ["O", "1a", 0.9255, 0.7557, 0.143], ["O", "1a", 0.9751, 0.4771, 0.4794], ["O", "1a", 0.9764, 0.4982, 0.0427]], "relaxed_in": "r²SCAN", "starting_structure": "a calculated one from the Materials Project"}, "values": {"refractive_index_at_long_wavelengths": 2.09, "electronic_permittivity": 4.35, "refractive_index_at_589_nm": 2.13, "refractive_index_at_589_nm_by_polarisation": {"at 30° from a": 2.11, "nearly perpendicular to the ac plane": 2.12, "at 31° from c": 2.16}, "birefringence_at_long_wavelengths": 0.043, "birefringence_at_589_nm": 0.045, "abbe_number": 33, "onset_of_direct_absorption_at_1_per_μm_eV": 4.91, "onset_above_band_gap_eV": 0.2, "onset_of_direct_absorption_at_10_per_μm_eV": 5.34, "direct_absorption_at_589_nm_per_μm": 0, "efficiency_of_an_ideal_solar_cell_0.5_μm_thick_by_direct_absorption_percent": 0.0}, "ground_state": {"method": "r²SCAN", "program": "dft", "energy_above_hull_meV_per_atom": 14, "magnetic_order": "none"}, "notes_on_the_results": {"notes": ["Every transition is moved up by 1.06 eV, which makes the least direct gap 4.71 eV, as in HSE06. That is also its band gap.", "The transition across r²SCAN's least direct gap, at the zone-boundary point k = (0, 0.5, 0), is weak: its Kane energy 2|p|²/m is 0.03 eV, as a mean over polarisations. The first transition at that point whose mean Kane energy is 1 eV or more lies 1.04 eV higher.", "The polarisations' onsets lie close together: their spread, from where one reaches 1 per μm to where all do, is 0.06 eV.", "Up to 12 eV, the mean ε₂, smoothed, has peaks of 5.4 at 6.6 eV and 6.4 at 9.7 eV."]}, "run_times": {"this_property": ["HSE06 single point with band energies (40 atoms, 12 k-points, bands at 1 k-point): 9.2 min on 16 vCPUs (AMD EPYC).", "r²SCAN single point with independent-particle optics, 2 runs (40 atoms, 36 k-points): 42 s (1 k-point for the optics, 171 empty bands) and 17 min (217 empty bands) on 16 vCPUs (AMD EPYC).", "Together these used 7.3 vCPU-hours."]}}